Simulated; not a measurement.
{"material": "amorphous In₅₀Sn₂₄Zn₁₇Al₉ oxide", "family": "amorphous oxide semiconductors", "design": {"base": "In", "second": "Zn", "second_percent": 17, "third": "Sn", "third_percent": 24, "fourth": "Al", "fourth_percent": 9}, "nominal_atomic_percent": {"Al": 3.55, "In": 19.72, "O": 60.55, "Sn": 9.47, "Zn": 6.71}, "method": "One cell of this glass, which learned potentials quenched from the melt and DFT then relaxed. One cell's values scatter about the glass's. Springs kept the hot anions from pairing. So fast a quench leaves more disorder than a real glass has, and the composition may really crystallise or unmix. VASP then calculated the cells in r²SCAN+rVV10 at one k-point, without spin. A cell counts as relaxed if no force is over 0.15 eV/Å. A learned potential proposes how the ions follow a strain or a field, and directions in which it slides are pinned. That can leave one cell's modulus a fifth too high. The moduli are Voigt's averages, an upper bound. Neighbours are counted within 1.32 times the cation's usual distance to its three nearest anions, and their means are over the cations. The mean bond length averages each kind of bond's median. The formation energy is from the elements' crystals and molecules, whose runs had their own cutoff and k-meshes, with no correction. The electrons' responses are plain r²SCAN's. ε∞ is from our DFT code, by perturbation theory on a 3×3×3 mesh, with the cells as VASP had relaxed them. The ions' part of κ is VASP's, with Born charges from a finite field at one k-point. The spectrum is VASP's, of independent electrons on a 3×3×3 mesh, with the empty bands raised by HSE06's shift. Tauc's line is fitted where α is 30,000 to 200,000 per cm, and no gap is given where it ends well below the cells' lowest transitions. The index is at 633 nm, from our DFT code's ε∞, with that spectrum's dispersion.", "check_against_measurements": {"summary": "Against measurements on dense films and bulk glasses of oxides and oxynitrides, this method's mean error, and its root-mean-square error in a change, were: density 1% low and 5% (45 cases); Young's modulus 18% low and 21% (29 cases); index 1% high and 3% (34 cases); dielectric constant κ 3% low and 37% (76 cases); Tauc gap 13% low and 23% (31 cases, and 1 with no value). Over amorphous materials of all sorts, they were 1% high and 2% for 50 bond lengths, and 1% high and 13% for 53 coordination numbers. No formation energy or thermal conductivity was compared. Those cases had ε∞ from VASP's finite field at one k-point, so the index and κ with our DFT code's ε∞ haven't been compared with measurements.", "properties": {"density": {"bar": "met", "least_change_taken_as_resolved": "12%"}, "Young's modulus": {"bar": "missed, with an error in a change of 21% (23% among films), against a bar of 11% and 64% for predicting no change", "least_change_taken_as_resolved": "26%"}, "refractive index": {"bar": "missed, with an error in a change of 4.1% among films, against a bar of 3.5% and 19% for predicting no change", "least_change_taken_as_resolved": "7%"}, "dielectric constant κ": {"bar": "missed, with an error in a change of 37% (45% among films), against a bar of 15% and 90% for predicting no change", "least_change_taken_as_resolved": "57%"}, "mean bond length": {"bar": "missed, with an error in a change of 2.7% among films, against a bar of 2% and 22% for predicting no change", "least_change_taken_as_resolved": "4%"}, "mean coordination number": {"bar": "missed, with an error in a change of 13% (15% among films), against a bar of 10% and 69% for predicting no change", "least_change_taken_as_resolved": "17%"}}}, "atoms_in_the_cell": {"Al": 4, "In": 20, "O": 61, "Sn": 9, "Zn": 7}, "density_g_per_cm3": 6.423, "youngs_modulus_gpa": 112.458, "mean_coordination": 5.375, "mean_bond_length_angstrom": 2.093, "formation_energy_ev_per_atom": -1.89, "static_dielectric_constant": 16.074, "refractive_index": 2.159, "bulk_modulus_gpa": 115.527, "shear_modulus_gpa": 42.032, "electronic_dielectric_constant": 4.358, "hse06_gap_between_levels_at_gamma_ev": 2.053, "failures": [], "structure_from_the_learned_potential": {"cubic_cell_side_angstrom": 10.844, "positions_angstrom": {"Al": [[9.059, 9.963, 5.4], [2.362, 7.764, 4.295], [0.596, 9.183, 7.287], [5.23, 2.119, 9.313]], "In": [[7.989, 6.933, 5.469], [0.362, 6.6, 0.107], [1.821, 2.566, 1.813], [6.922, 4.488, 7.835], [3.306, 8.062, 8.733], [0.926, 6.471, 6.618], [3.149, 4.965, 3.402], [3.54, 10.47, 2.391], [1.446, 10.515, 10.355], [0.296, 3.546, 9.461], [8.493, 4.492, 0.464], [5.48, 2.689, 1.31], [5.359, 7.317, 2.817], [4.194, 2.001, 4.356], [3.637, 0.108, 7.287], [4.342, 5.6, 6.199], [6.626, 9.32, 7.881], [7.048, 10.384, 2.776], [5.299, 10.378, 10.807], [0.119, 5.773, 3.364]], "O": [[3.805, 3.144, 2.413], [5.783, 2.723, 7.755], [1.789, 6.033, 4.741], [2.769, 3.264, 8.222], [10.828, 7.719, 8.074], [4.036, 7.277, 5.08], [0.778, 7.887, 3.178], [2.98, 9.504, 4.142], [4.626, 0.517, 8.952], [7.145, 9.781, 0.773], [7.905, 8.791, 6.274], [4.076, 6.477, 10.4], [9.886, 5.435, 9.835], [5.142, 5.613, 8.186], [1.427, 8.458, 5.905], [4.591, 9.061, 7.136], [5.335, 0.832, 2.632], [10.165, 10.25, 6.797], [0.08, 2.787, 5.228], [6.457, 5.325, 5.768], [9.715, 8.285, 0.997], [3.255, 3.778, 5.384], [7.655, 6.327, 3.547], [2.434, 1.187, 3.357], [8.567, 5.668, 7.212], [9.29, 2.792, 10.433], [9.797, 5.735, 1.636], [8.733, 3.634, 4.283], [8.752, 0.69, 2.289], [5.118, 0.558, 5.759], [7.536, 0.349, 7.786], [3.185, 7.009, 2.698], [1.781, 8.185, 10.512], [10.593, 10.766, 4.236], [6.652, 6.869, 1.147], [8.196, 0.694, 5.005], [1.452, 4.583, 2.328], [8.825, 8.997, 3.803], [9.989, 5.994, 5.189], [0.495, 10.623, 1.444], [0.416, 4.526, 7.238], [8.305, 2.934, 7.025], [5.169, 5.287, 3.328], [0.211, 2.041, 8.007], [6.083, 8.94, 3.885], [7.098, 5.104, 9.866], [7.756, 7.975, 9.237], [3.252, 0.187, 0.42], [2.359, 1.102, 6.083], [6.223, 1.504, 10.658], [4.549, 8.898, 1.428], [1.659, 4.96, 10.285], [9.918, 10.761, 9.958], [1.959, 9.835, 8.335], [10.569, 2.473, 2.274], [5.259, 8.625, 9.508], [4.518, 3.443, 10.275], [2.741, 6.285, 7.773], [1.023, 1.894, 10.805], [6.132, 2.769, 4.736], [7.174, 3.721, 1.935]], "Sn": [[3.428, 4.84, 9.296], [10.417, 9.352, 2.642], [9.591, 4.16, 6.103], [9.964, 1.277, 0.707], [9.631, 1.784, 3.887], [6.886, 4.434, 3.845], [6.82, 1.617, 6.33], [6.108, 6.841, 10.104], [1.606, 2.869, 6.656]], "Zn": [[1.597, 10.812, 4.712], [4.74, 9.142, 5.201], [8.385, 7.153, 1.942], [9.53, 0.805, 8.11], [9.214, 6.81, 8.625], [8.642, 9.337, 10.534], [3.13, 7.624, 0.925]]}}, "structure_relaxed_by_dft": {"cubic_cell_side_angstrom": 10.825, "positions_angstrom": {"Al": [[9.039, 9.95, 5.394], [2.364, 7.749, 4.292], [0.597, 9.171, 7.282], [5.224, 2.114, 9.294]], "In": [[7.957, 6.942, 5.447], [0.358, 6.588, 0.103], [1.822, 2.562, 1.792], [6.903, 4.482, 7.824], [3.297, 8.057, 8.722], [0.922, 6.455, 6.618], [3.149, 4.951, 3.393], [3.51, 10.452, 2.379], [1.443, 10.502, 10.333], [0.291, 3.54, 9.433], [8.483, 4.478, 0.46], [5.478, 2.685, 1.313], [5.355, 7.304, 2.812], [4.171, 1.988, 4.345], [3.625, 0.107, 7.278], [4.316, 5.597, 6.2], [6.601, 9.31, 7.874], [7.038, 10.363, 2.777], [5.301, 10.361, 10.799], [0.112, 5.749, 3.364]], "O": [[3.797, 3.134, 2.405], [5.756, 2.724, 7.728], [1.795, 6.016, 4.746], [2.771, 3.263, 8.205], [10.825, 7.709, 8.085], [4.049, 7.26, 5.052], [0.78, 7.867, 3.184], [2.972, 9.489, 4.138], [4.638, 0.505, 8.931], [7.151, 9.767, 0.771], [7.878, 8.789, 6.271], [4.065, 6.454, 10.413], [9.868, 5.423, 9.807], [5.148, 5.649, 8.189], [1.43, 8.443, 5.901], [4.571, 9.03, 7.124], [5.319, 0.819, 2.622], [10.14, 10.223, 6.788], [0.086, 2.801, 5.208], [6.425, 5.316, 5.747], [9.721, 8.27, 0.991], [3.245, 3.767, 5.385], [7.648, 6.312, 3.534], [2.41, 1.188, 3.343], [8.533, 5.67, 7.189], [9.263, 2.776, 10.397], [9.787, 5.717, 1.628], [8.713, 3.631, 4.284], [8.74, 0.68, 2.287], [5.11, 0.537, 5.744], [7.518, 0.351, 7.769], [3.174, 6.994, 2.697], [1.773, 8.175, 10.491], [10.564, 10.754, 4.237], [6.646, 6.857, 1.14], [8.176, 0.696, 4.995], [1.443, 4.568, 2.327], [8.824, 8.958, 3.815], [9.975, 6.001, 5.187], [0.512, 10.608, 1.453], [0.406, 4.517, 7.238], [8.289, 2.926, 7.015], [5.168, 5.263, 3.265], [0.215, 2.025, 7.981], [6.097, 8.914, 3.889], [7.084, 5.079, 9.854], [7.735, 7.959, 9.217], [3.25, 0.204, 0.409], [2.366, 1.106, 6.057], [6.224, 1.506, 10.637], [4.546, 8.883, 1.437], [1.648, 4.948, 10.277], [9.915, 10.73, 9.936], [1.956, 9.83, 8.316], [10.546, 2.478, 2.261], [5.245, 8.609, 9.503], [4.514, 3.438, 10.259], [2.734, 6.271, 7.77], [1.02, 1.892, 10.774], [6.112, 2.755, 4.717], [7.185, 3.693, 1.937]], "Sn": [[3.417, 4.834, 9.297], [10.407, 9.332, 2.641], [9.567, 4.164, 6.096], [9.939, 1.272, 0.701], [9.619, 1.791, 3.879], [6.869, 4.426, 3.834], [6.802, 1.615, 6.311], [6.089, 6.816, 10.082], [1.605, 2.867, 6.638]], "Zn": [[1.584, 10.792, 4.707], [4.74, 9.148, 5.189], [8.38, 7.143, 1.929], [9.497, 0.809, 8.1], [9.194, 6.808, 8.602], [8.633, 9.305, 10.498], [3.117, 7.62, 0.932]]}}, "run_times": ["r²SCAN response to a field in our DFT code, 4 runs (97 to 101 atoms): 26 to 34 s each on one H100."]}